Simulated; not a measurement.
{"formula": "InGa3N4", "space_group": "P-43m", "property": "dielectric response", "method": {"name": "r²SCAN perturbation theory, at 0 K", "program": "dft", "known_error": "In our tests against measurements, in r²SCAN, electronic permittivities of main-group and closed-shell compounds were typically 4% too high (65 crystals), and static ones under 20 were 4% off (85, mostly measured at room temperature)."}, "notes": ["In our tests on crystals that have gaps under 1.5 eV and no Pb or Bi, the electronic permittivity was up to 40% off.", "The indices and the reflectance, at normal incidence, hold well below the gap and above the vibrations, and the polarisability is by Clausius and Mossotti's relation.", "Tensors have x along a and y in the plane of a and b, and a Born tensor is that of the atom at its site's listed position, with a row for each direction of the field.", "The listed frequencies are harmonic, at Γ and transverse, with each degenerate set given once. Stability away from Γ wasn't calculated.", "The static permittivity is for a cell that keeps its shape, so it leaves out any part from a piezoelectric strain.", "The remaining notes are on the crystal's structure and ground state.", "The gap in r²SCAN is typically 20 to 30% too narrow, by our tests."], "caution": "Some of these results are doubtful; see the notes after them.", "values": {"static_permittivity": 11.0, "electronic_permittivity": 6.15, "ionic_permittivity": 4.82, "refractive_index": 2.48, "principal_refractive_indices": [2.48, 2.48, 2.48], "birefringence": 0.0, "reflectance_below_the_gap": 0.181, "electronic_polarisability_Å3_per_formula_unit": 14.9, "static_permittivity_tensor": [[11.0, 0, 0], [0, 11.0, 0], [0, 0, 11.0]], "electronic_permittivity_tensor": [[6.15, 0, 0], [0, 6.15, 0], [0, 0, 6.15]], "born_charges_e": [{"site": "In", "mean": 2.79}, {"site": "Ga", "mean": 2.73, "tensor": [[2.86, 0, 0], [0, 2.67, 0], [0, 0, 2.67]]}, {"site": "N", "mean": -2.75, "tensor": [[-2.75, 0.09, 0.09], [0.09, -2.75, 0.09], [0.09, 0.09, -2.75]]}], "infrared_active_frequencies_cm-1": [153, 317, 516, 597], "permittivity_that_each_adds": [0.05, 0.01, 4.74, 0.02], "other_optical_frequencies_cm-1": [191, 564, 646, 671], "highest_polar_longitudinal_frequency_cm-1": 688}, "structure": {"cell": {"a": 4.623}, "sites": [["In", "1a", 0, 0, 0], ["Ga", "3c", 0, 0.5, 0.5], ["N", "4e", 0.2645, 0.2645, 0.2645]], "relaxed_in": "r²SCAN", "starting_structure": "a calculated one from the Alexandria database"}, "ground_state": {"method": "r²SCAN", "program": "dft", "energy_above_hull_meV_per_atom": 55, "magnetic_order": "none"}, "notes_on_the_results": {"notes": ["The k-mesh may be coarse for the vibrations. It wasn't refined further, since a small error in their forces would change the static permittivity by under 4%.", "The least direct gap is only 1.37 eV in r²SCAN, whose gaps are usually too narrow, so the electronic permittivity and the figures that follow from it may be too large. In our tests r²SCAN's ε∞ was 7% above measurement in GaAs, but 29% in Cu₂O, whose band edge has d states.", "Of the 4.82 that the ions add to the mean permittivity, 4.74 comes from the vibration at 516 cm⁻¹ (kinetic energy 84% N and 15% Ga). The polar vibrations' mean frequency, weighted by what each adds and taken over inverse squares, is 516 cm⁻¹. That leaves out those under 516 cm⁻¹, which together add only 0.06.", "The lowest optical vibration's kinetic energy is 52% In and 41% Ga, and the highest one's 100% N."]}, "run_times": {"this_property": ["r²SCAN DFPT Γ-point phonons, permittivity and Born charges with their ground state (8 atoms, 256 k-points, 256-point k-mesh for the density and further k-points of its own for the field's response): 55 s on 4 vCPUs (Intel Xeon 6975P-C)."]}}